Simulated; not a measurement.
{"formula": "Y4CTe", "space_group": "C2/c", "property": "relaxed structure and formation energy", "method": {"name": "r²SCAN", "program": "dft", "known_error": "On alloys and other crystals with few anions or none in our tests, it missed measured formation enthalpies by 0.05 eV per atom and volumes by 1.5% on average. Its competing phases and elements may have used any of our builds. Put on one zero, their energies agreed within 0.13 meV per atom in nine of ten, but about one magnetic run in fifty ended in another state."}, "notes": ["A learned potential took the relaxation's first steps, and DFT finished it. No distortion of lower symmetry was looked for, except any that an order of spins or orbitals brings, so the crystal may be unstable against one.", "The values with spin–orbit coupling rest on a further run, with no atom moved and the spins started along c. All the others leave it out.", "The hull is built from a list of measured and predicted phases of these elements, in the same method. Most of those were relaxed by a learned potential and then loosely by DFT, which in a few left the potential's cell as it was.", "In our tests the cohesive energies of 22 transition metals missed by 0.4 eV per atom on average, and a compound carries its elements' errors in proportion.", "The states at the Fermi level are averaged over about 0.1 eV.", "A label such as Y1 counts that element's sites, in the structure's order.", "The formation energy is relative to hcp Y (ferromagnetic in r²SCAN, unlike the real metal; the moments lower that metal by about 40 meV per Y atom), graphite and trigonal Te.", "Our list of phases has no other structure of this formula, so none was compared."], "caution": "Some of these results are doubtful; see the notes after them.", "structure": {"cell": {"a": 8.325, "b": 14.311, "c": 6.374, "beta": 122.69}, "sites": [["Y", "8f", 0.1466, 0.2005, 0.1667], ["Y", "8f", 0.2094, 0.0519, 0.6979], ["C", "4e", 0, 0.0643, 0.25], ["Te", "4e", 0, 0.603, 0.25]], "relaxed_in": "r²SCAN", "before_relaxation": {"source": "a calculated one from the Alexandria database", "space_group": "C2/c", "cell": {"a": 8.362, "b": 14.253, "c": 6.381, "beta": 122.65}, "sites": [["Y", "8f", 0.1479, 0.2008, 0.1688], ["Y", "8f", 0.2088, 0.0518, 0.699], ["C", "4e", 0, 0.065, 0.25], ["Te", "4e", 0, 0.6035, 0.25]]}}, "values": {"formation_energy_eV_per_atom": -0.656, "energy_above_hull_meV_per_atom": 98, "cohesive_energy_eV_per_atom": 5.05, "band_gap_eV": 0.0, "states_at_fermi_level_per_eV_per_atom": 0.65, "unenhanced_sommerfeld_coefficient_mJ_per_K2_per_mol_of_atoms": 1.54, "density_g_per_cm3": 5.15, "volume_Å3_per_atom": 26.63, "magnetic_order": "ferromagnetic", "kind_of_order_is_decided_in_this_method": false, "net_moment_μB_per_formula_unit": 0.25, "formation_energy_with_spin_orbit_eV_per_atom": -0.653, "band_gap_with_spin_orbit_eV": 0.0, "dimensions_of_bonding": 3, "is_polar": false, "nearest_neighbours_Å": {"Y–C": 2.42, "Y–Te": 3.03}, "neighbours": {"Y1": "1 C at 2.50 Å, 2 Te at 3.03 and 3.60 Å and 10 Y at 3.14 to 3.93 Å", "Y2": "2 C at 2.42 and 2.56 Å (95° apart), 2 Te at 3.09 and 3.16 Å and 9 Y at 3.35 to 3.93 Å", "C": "6 Y (2 at 2.42, 2 at 2.50 and 2 at 2.56 Å) [CY₆ octahedron, angles 78 to 101°]", "Te": "8 Y (6 at 3.03 to 3.16 and 2 at 3.60 Å)"}, "lowest_mixture_of_other_formulas": [{"formula": "Y3CTe", "space_group": "Cmcm", "share_of_atoms": 0.833, "formation_energy_eV_per_atom": -0.905, "structure_is_by_analogy": true}, {"formula": "Y", "share_of_atoms": 0.167}], "energy_above_that_mixture_meV_per_atom": 98}, "notes_on_the_results": {"notes": ["Through its 1 C and 2 Te, Y1 shares edges with 2 Y, and corners with 15 Y (Y–C/Te–Y 66 to 168°). Through its 2 C and 2 Te, Y2 shares edges with 5 Y, and corners with 14 Y (Y–C/Te–Y 66 to 172°).", "The magnetic order is undecided, since the lowest states are too close to rank with confidence. DFT often gives a metal weak moments that the real one lacks, so this one's may not be real.", "Its states at the Fermi level have no value with spin–orbit coupling, since the ground state and the further runs with it and without it don't all have the same net moment, which may or may not be the coupling's doing."]}, "run_times": {"relaxation_and_ground_state": ["The learned potential PET-MAD, first guess at the structure, which DFT may not use (12 atoms): 12 s on 4 vCPUs (AMD EPYC).", "r²SCAN single point, 2 runs (12 atoms): 12 s (105 k-points, light settings) and 21 s (36 k-points, spin-polarised) on 4 vCPUs (AMD EPYC).", "r²SCAN single point, 12 runs (12 atoms): from 12 s (105 k-points, spin-polarised, light settings) to 48 s (288 k-points, spin-polarised) on 16 vCPUs (AMD EPYC), summing to 5.1 min.", "r²SCAN relaxation, 2 runs (12 atoms, 120 k-points): 24 s (8 steps) and 45 s (spin-polarised, 7 steps) on 16 vCPUs (AMD EPYC).", "r²SCAN single point with band energies (12 atoms, 288 k-points, bands at 222 k-points, spin-polarised): 52 s on 16 vCPUs (AMD EPYC).", "r²SCAN single point with density of states (12 atoms, 60 k-points, 480-point k-mesh for the density of states, spin-polarised): 32 s on 16 vCPUs (AMD EPYC).", "r²SCAN+SOC single point with density of states (12 atoms, 60 k-points, 480-point k-mesh for the density of states): 95 s on 16 vCPUs (AMD EPYC).", "Together these used 2.5 vCPU-hours."]}}